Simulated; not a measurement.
{"formula": "Ni4N", "space_group": "Pm-3m", "property": "magnetocrystalline anisotropy and orbital moments", "method": {"name": "r²SCAN with spin–orbit coupling, in the projected form, by second variation, summed by tetrahedra", "program": "dft", "known_error": "On 20 ferromagnetic metals in our tests, given their measured structures and orders, it had the measured easy direction for 16 and the anisotropy constant within a factor of two for 10, but another order can reverse its sign. r²SCAN has no unique form for spins that can tilt. On 60 random magnets with small cells, in the DFT code but with smearing, older PAW data and coarser k-meshes, the spin–orbit part in its multicollinear form, which we trust less, differed from the projected form's by a median of 21%, and had the other sign for 6. In the projected form, second variation came within 10% of self-consistent runs for 56 of the 58 of those that had both."}, "notes": ["The anisotropy is for 0 K, and includes the dipolar energy. We haven't tested the orbital moments against measurements.", "The remaining notes are on the crystal's structure and ground state.", "r²SCAN can give a metal moments that are too large, or that the real one lacks, and can choose the wrong order."], "caution": "The crystal's structure or ground state is in some doubt; see the notes after the results.", "structure": {"cell": {"a": 3.699}, "sites": [["Ni", "1a", 0, 0, 0], ["Ni", "3c", 0, 0.5, 0.5], ["N", "1b", 0.5, 0.5, 0.5]], "relaxed_in": "r²SCAN", "starting_structure": "a calculated one from the Alexandria database"}, "values": {"anisotropy_constant_MJ_per_m3": -0.67, "anisotropy_energy_meV_per_magnetic_atom": -0.21, "easy_plane_at_right_angles_to": "c", "direction_is_clear_of_the_k_point_error": true, "spin_magnetisation_T": 0.19, "orbital_moments_μB": {"spins along c": {"Ni1": 0.075, "Ni2": 0.015, "N": 0.003}, "spins along a": {"Ni1": 0.089, "Ni2": 0.025, "N": 0.003}}}, "ground_state": {"method": "r²SCAN", "program": "dft", "energy_above_hull_meV_per_atom": 90, "magnetic_order": "ferrimagnetic", "kind_of_order_is_decided_in_this_method": false}, "notes_on_the_results": {"notes": ["In the calculated order, spins are opposed in 1/3 of the Ni1–Ni1 pairs at 3.70 Å and in 2/3 at 5.23 Å. An element's sites are numbered as they come in the structure. The real crystal's pattern can be another.", "Spin–orbit coupling is added to the collinear state by second variation. In r²SCAN the spin moments within atomic spheres are Ni1 0.98 and −1.02; Ni2 0.45, 0.26 and 0.03; N 0.07 μB. The magnetic atoms are taken to be those of Ni1.", "The spins lie in the plane at right angles to c. Along c they cost 0.210 meV per magnetic atom more, so K = −0.67 MJ/m³, to within about 0.15 from the k-points and how they are summed. The order has less symmetry than the crystal, and these directions are for one of its domains.", "In meV per magnetic atom, the energy along a less that along c is made of −0.104 from spin–orbit coupling in second variation with smearing, −0.094 from removing the smearing and −0.012 from the dipolar fields between the atoms (without a sample's shape). Half the change in each element's spin–orbit energy is Ni −0.087, N −0.001. That splits what two elements cause together equally between them, and would add up to the first part if second order were exact. The shares leave out what removing the smearing adds, so they are at best a rough guide to which element causes the anisotropy.", "Orbital moments are means over a site's atoms, projected on orthogonalised (Löwdin) atomic orbitals, in second variation, and positive where parallel to the atom's spin.", "The anisotropy field 2|K|/M would be 8.7 T, but no field, magnetic hardness or energy product is given as a value where μ₀M is under 0.2 T.", "The dipolar part is summed over the spin density of the run without spin–orbit coupling. It leaves out each atom's field on itself, taking an atom to be all the points that lie nearest to it.", "In its projected form, r²SCAN sees the spin density only along the direction that is being tested, so a tilt of the spins away from that direction has no exchange field.", "The finest k-mesh has 11,664 points. The directions' energies are summed on it by tetrahedra, which have no smearing but converge more slowly with the k-mesh. The density, the spin and orbital moments and the elements' shares have a Gaussian smearing of 0.1 eV. The PAW data and the cutoff, of 561 eV, are the defaults of the DFT code.", "The remaining notes are on the crystal's structure and ground state.", "Learned potentials relaxed some other structures of this formula and put them higher, and DFT didn't calculate them, so one may still be lower.", "The magnetic order is undecided, since the runs disagree on how the lowest states rank.", "In its magnetic order, a distortion strains the crystal by up to 0.3% and shifts atoms by up to 0.02 Å, which is averaged out in the structure that is given."]}, "run_times": {"this_property": ["r²SCAN single point (10 atoms, 432 k-points, spin-polarised): 17 s on 4 vCPUs (Intel Xeon).", "NumPy and SciPy, dipolar sum over the spin density: 3 s on 4 vCPUs (Intel Xeon).", "r²SCAN single point with force-theorem magnetic anisotropy, continued from the converged state, 2 runs (10 atoms, 432 k-points, spin-polarised): 2.6 min (3,456-point k-mesh for the non-self-consistent bands) and 4.6 min (11,664-point k-mesh for the non-self-consistent bands) on 4 vCPUs (Intel Xeon).", "Together these used 30 vCPU-minutes."]}}